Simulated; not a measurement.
{"formula": "Ru2AlSn", "space_group": "Fm-3m", "property": "plasma frequency and Fermi velocity", "method": {"name": "r²SCAN", "program": "The DFT code and BoltzTraP2 26.3.1", "known_error": "In our tests on 28 metals, its plasma frequencies missed the measured ones by 13% in the median and were mostly too high, most of all in the magnets Fe and FeSn, at 1.7 and 2.6 times the measured."}, "notes": ["BoltzTraP2 interpolated the bands from 120 irreducible k-points. The sums over the Fermi surface are at 300 K, without spin–orbit coupling. The plasma frequency is Drude's, unscreened. All electrons are taken to have one mean free path λ, which isn't calculated. Correlations that make electrons heavier are left out."], "values": {"plasma_frequency_eV": 5.94, "rms_fermi_velocity_1e5_m_per_s": 8.24, "resistivity_times_mean_free_path_1e-16_ohm_m2": 11.9}, "structure": {"cell": {"a": 6.186}, "sites": [["Ru", "8c", 0.25, 0.25, 0.25], ["Al", "4a", 0, 0, 0], ["Sn", "4b", 0.5, 0.5, 0.5]], "relaxed_in": "r²SCAN", "starting_structure": "a calculated one from the Alexandria database"}, "ground_state": {"method": "r²SCAN", "program": "dft", "energy_above_hull_meV_per_atom": 4, "magnetic_order": "none"}, "notes_on_the_results": {"notes": ["On their own k-mesh, these sums have 0.29 states per eV and atom at the Fermi level."]}, "run_times": {"this_property": ["r²SCAN single point with band energies, 3 runs (4 atoms, 9×9×9 k-mesh): from 7 s (bands at 56 k-points) to 12 s (bands at 320 k-points) on 4 vCPUs (AMD EPYC), summing to 26 s.", "BoltzTraP2, band interpolation and Boltzmann transport, 2 runs (4 atoms, 6 bands): 8 s (120 irreducible k-points) and 9 s (56 irreducible k-points) on 4 vCPUs (AMD EPYC).", "Together these used 2.9 vCPU-minutes."]}}